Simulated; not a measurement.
{"formula": "Rb4AsCl", "space_group": "I4_1/amd", "property": "electric field gradients and quadrupole couplings", "method": {"name": "r²SCAN+rVV10", "program": "dft", "known_error": "In our tests on 74 crystals, 83 quadrupole couplings of various elements lay typically 10% from the measured ones, and within 25% four times in five, though small ones can be far off."}, "notes": ["The gradients are for atoms at rest. Vzz is the tensor's principal value of largest size. A coupling is the size of eQVzz/h, for the isotope's tabulated quadrupole moment Q (Stone, IAEA, INDC(NDS)-0833, 2021)."], "caution": "The crystal's structure or ground state is in some doubt; see the notes after the results.", "values": {"sites": {"Rb": {"Vzz_1e21_V_per_m2": -5.45, "asymmetry": 0.43, "isotope": "87Rb", "quadrupole_coupling_size_MHz": 17.6, "highest_NQR_line_MHz": 9.07}, "As": {"Vzz_1e21_V_per_m2": -1.18, "asymmetry": 0.0, "isotope": "75As", "quadrupole_coupling_size_MHz": 8.87, "highest_NQR_line_MHz": 4.43}, "Cl": {"Vzz_1e21_V_per_m2": 0.22, "asymmetry": 0.0, "Vzz_axis": "along c", "isotope": "35Cl", "quadrupole_coupling_size_MHz": 0.425, "highest_NQR_line_MHz": 0.212}}}, "structure": {"origin_choice": 2, "cell": {"a": 7.951, "c": 16.263}, "sites": [["Rb", "16f", 0.2458, 0, 0], ["As", "4a", 0, 0.75, 0.125], ["Cl", "4b", 0, 0.25, 0.375]], "relaxed_in": "r²SCAN+rVV10", "starting_structure": "a calculated one from the Alexandria database"}, "ground_state": {"method": "r²SCAN+rVV10", "program": "dft", "energy_above_hull_meV_per_atom": 39, "magnetic_order": "none"}, "notes_on_the_results": {"notes": ["By Löwdin's projections, Cl's p orbital along the axis of Vzz holds 1.93 electrons, and the two across it 1.93 each on average. These counts move charge from anions to cations, so they compare only between sites with like neighbours, and to about 0.03 electron. In our tests an imbalance of under 0.2 electron followed the gradient poorly.", "The remaining notes are on the crystal's structure and ground state.", "The crystal's relaxation began in space group C2/c with 12 atoms in the primitive cell, and ended within 0.03 Å of the higher symmetry of space group I4_1/amd.", "In r²SCAN+rVV10, a gap as narrow as this crystal's is often half the real one, or less."]}, "run_times": {"this_property": ["r²SCAN+rVV10 single point with electric field gradients (12 atoms, 75 k-points): 22 s on 16 vCPUs (Intel Xeon).", "r²SCAN+rVV10 single point (12 atoms, 75 k-points): 34 s on 16 vCPUs (Intel Xeon).", "Together these used 15 vCPU-minutes."]}}